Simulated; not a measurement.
{"formula": "ZnInCrS4", "space_group": "Imma", "property": "phonon spectrum", "method": {"name": "harmonic phonons by finite displacements in r²SCAN", "program": "The DFT code for the forces and phonopy 4.13 for the interpolation, with our own scripts for the force constants and sums", "known_error": "In our tests of r²SCAN on magnetic insulators, mostly with a U, the highest optical frequency at Γ, without any longitudinal shift, was typically 1% from the measured one and at worst 35% (17 crystals), and the entropy, which lacks the spins' part, up to 22% too low (4)."}, "notes": ["The force constants are from frozen waves at 5 distinct wavevectors, on a superlattice that is at least 14 Å across.", "The LO–TO splitting is from Born charges and ε∞ found by perturbation theory with PBEsol+U, on the crystal as relaxed in PBEsol+U, with a U of 2.8 eV on Cr, so the longitudinal modes and the highest frequency are less sure than the rest.", "The optical frequencies at Γ are without the shift of the longitudinal modes.", "The sums over the modes are given whether or not the crystal survives to each temperature, and leave out anharmonicity, thermal expansion and the spins' part.", "An instability between the calculated wavevectors could be missed, as could a weak one to a uniform strain.", "The Debye temperature is that of a Debye spectrum with the same mean frequency, and can lie far from the usual one, which rests on the sound waves.", "The dispersion's lines are in the reciprocal axes of the conventional cell, and run from Γ up to the wave that doubles the primitive cell. A point with * is interpolated, which is least sure for the lowest branches, and can make a real mode imaginary. At ζ = 0 the longitudinal modes have their shift for that direction.", "Wavevectors q are in the reciprocal axes of the conventional cell.", "The remaining notes are on the crystal's structure and ground state.", "r²SCAN can choose the wrong magnetic order, or give one to a crystal that really has none."], "caution": "The crystal's structure or ground state is in some doubt; see the notes after the results.", "values": {"has_imaginary_modes": false, "highest_frequency_cm-1": 376, "optical_frequencies_at_gamma_cm-1": [68, 68, 83, 103, 108, 116, 117, 118, 127, 132, 168, 195, 206, 212, 213, 215, 226, 227, 227, 243, 253, 261, 266, 267, 270, 274, 276, 290, 296, 301, 312, 315, 319, 320, 326, 328, 338, 371, 372], "highest_longitudinal_frequency_at_gamma_cm-1": 376, "frequencies_at_zone_boundary_cm-1": {"q = (1/2, 0, 1/2)": [51, 60, 68, 85, 86, 89, 98, 103, 110, 118, 137, 160, 170, 173, 177, 184, 185, 211, 215, 235, 237, 239, 252, 253, 262, 265, 265, 277, 286, 288, 290, 294, 301, 307, 307, 316, 317, 321, 349, 358, 361, 372], "q = (0, 1/2, 1/2)": [55, 60, 66, 67, 98, 101, 102, 110, 113, 117, 139, 151, 151, 165, 174, 197, 200, 219, 230, 236, 240, 251, 255, 255, 263, 267, 271, 272, 273, 280, 281, 287, 295, 302, 309, 317, 320, 327, 331, 347, 372, 376], "q = (0, 0, 1)": [57, 72, 77, 88, 93, 95, 108, 121, 122, 123, 123, 165, 167, 168, 169, 175, 185, 216, 229, 232, 235, 257, 258, 260, 262, 262, 267, 268, 276, 292, 292, 295, 300, 301, 308, 320, 321, 323, 326, 337, 368, 371], "q = (1/2, 1/2, 0)": [72, 72, 76, 76, 100, 100, 114, 114, 119, 119, 139, 139, 168, 168, 177, 177, 192, 192, 223, 223, 252, 252, 262, 262, 264, 264, 274, 274, 284, 284, 292, 292, 305, 305, 311, 311, 316, 316, 350, 350, 360, 360]}, "dispersion_cm-1": {"(ζ, 0, 0)": {"ζ = 0": [0, 0, 0, 68, 68, 83, 103, 110, 116, 117, 120, 127, 132, 168, 195, 206, 212, 213, 215, 226, 227, 227, 243, 253, 261, 266, 267, 270, 274, 277, 290, 301, 312, 315, 319, 320, 321, 325, 328, 356, 371, 372], "ζ = 1/2*": [45, 69, 73, 83, 90, 91, 98, 105, 117, 120, 132, 140, 169, 170, 183, 184, 195, 205, 216, 231, 236, 243, 251, 253, 253, 266, 275, 277, 280, 288, 295, 297, 300, 305, 307, 318, 323, 324, 341, 359, 361, 367], "ζ = 1": [57, 72, 77, 88, 93, 95, 108, 121, 122, 123, 123, 165, 167, 168, 169, 175, 185, 216, 229, 232, 235, 257, 258, 260, 262, 262, 267, 268, 276, 292, 292, 295, 300, 301, 308, 320, 321, 323, 326, 337, 368, 371]}, "(0, ζ, 0)": {"ζ = 0": [0, 0, 0, 68, 69, 83, 103, 108, 116, 117, 118, 127, 132, 168, 206, 212, 213, 214, 215, 226, 227, 227, 243, 261, 261, 266, 267, 270, 276, 286, 290, 296, 301, 312, 315, 319, 320, 325, 338, 346, 371, 372], "ζ = 1/2*": [55, 66, 67, 79, 98, 104, 105, 114, 119, 122, 123, 130, 142, 177, 188, 188, 198, 223, 231, 236, 239, 240, 252, 262, 268, 269, 270, 273, 273, 279, 281, 293, 293, 300, 312, 317, 319, 327, 331, 347, 369, 374], "ζ = 1": [57, 72, 77, 88, 93, 95, 108, 121, 122, 123, 123, 165, 167, 168, 169, 175, 185, 216, 229, 232, 235, 257, 258, 260, 262, 262, 267, 268, 276, 292, 292, 295, 300, 301, 308, 320, 321, 323, 326, 337, 368, 371]}, "(0, 0, ζ)": {"ζ = 0": [0, 0, 0, 68, 68, 83, 103, 108, 116, 118, 121, 127, 132, 168, 195, 206, 213, 215, 226, 227, 227, 227, 243, 253, 261, 266, 267, 270, 274, 276, 290, 296, 301, 315, 319, 320, 321, 328, 338, 343, 372, 376], "ζ = 1/2*": [48, 48, 72, 73, 81, 91, 103, 109, 113, 114, 120, 141, 143, 168, 188, 205, 210, 211, 226, 228, 238, 240, 241, 253, 264, 266, 269, 272, 277, 277, 290, 294, 298, 309, 312, 317, 325, 327, 334, 341, 372, 373], "ζ = 1": [57, 72, 77, 88, 93, 95, 108, 121, 122, 123, 123, 165, 167, 168, 169, 175, 185, 216, 229, 232, 235, 257, 258, 260, 262, 262, 267, 268, 276, 292, 292, 295, 300, 301, 308, 320, 321, 323, 326, 337, 368, 371]}}, "density_of_states": {"bin_width_cm-1": 20, "percent_of_modes": [0, 0, 2, 6, 5, 9, 4, 3, 4, 5, 3, 7, 7, 12, 9, 10, 4, 3, 5]}, "mean_frequency_cm-1": 220, "mean_frequency_by_element_cm-1": {"Zn": 139, "In": 126, "Cr": 224, "S": 263}, "debye_temperature_of_the_mean_frequency_K": 422, "widest_gap_cm-1": 0, "zero_point_energy_meV_per_atom": 40.9, "vibrational_free_energy_meV_per_atom": {"50 K": 41, "100 K": 38, "200 K": 24, "298 K": 0, "600 K": -115, "1000 K": -327}, "vibrational_entropy_J_per_K_mol_atoms": {"50 K": 2.3, "100 K": 7.9, "200 K": 19.2, "298 K": 27.7, "600 K": 44.2, "1000 K": 56.7}, "isochoric_heat_capacity_J_per_K_mol_atoms": {"50 K": 4.7, "100 K": 12.1, "200 K": 19.9, "298 K": 22.4, "600 K": 24.3, "1000 K": 24.7}, "isochoric_specific_heat_at_298_K_J_per_g_K": 0.436, "mean_on_site_force_constant_N_per_m": {"Zn": 89, "In": 147, "Cr": 174, "S": 140}, "rms_displacement_along_one_axis_at_298_K_Å": {"Zn": 0.097, "In": 0.094, "Cr": 0.077, "S": 0.083}, "rms_displacement_along_one_axis_at_0_K_Å": {"Zn": 0.047, "In": 0.039, "Cr": 0.042, "S": 0.048}, "rms_displacement_by_axis_at_298_K_Å": {"Zn": {"a": 0.093, "b": 0.102, "c": 0.095}, "In": {"a": 0.098, "b": 0.087, "c": 0.096}, "Cr": {"a": 0.076, "b": 0.079, "c": 0.076}, "S": {"a": 0.082, "b": 0.085, "c": 0.083}}}, "structure": {"cell": {"a": 7.253, "b": 7.317, "c": 10.391}, "sites": [["Zn", "4e", 0, 0.25, 0.6232], ["In", "4a", 0, 0, 0], ["Cr", "4c", 0.25, 0.25, 0.25], ["S", "8h", 0, 0.0231, 0.2511], ["S", "8i", 0.2478, 0.25, 0.0164]], "relaxed_in": "r²SCAN", "starting_structure": "a calculated one from the Alexandria database"}, "ground_state": {"method": "r²SCAN", "program": "dft", "energy_above_hull_meV_per_atom": 28, "magnetic_order": "antiferromagnetic"}, "notes_on_the_results": {"notes": ["The zone's boundary is listed only where a wave doubles the cell. The softest mode there has 73% of its kinetic energy on In and 21% on S, and moves the atoms mostly along b. In moves furthest.", "The spectrum has no gap wider than 6 cm⁻¹.", "The forces are those of its calculated antiferromagnetic order at 0 K.", "The remaining notes are on the crystal's structure and ground state.", "Without a U, the gap in r²SCAN of a compound with moments on an open d shell can be several times too narrow."]}, "run_times": {"this_property": ["r²SCAN single point, 65 runs (spin-polarised): from 23 s (28 atoms, 64 k-points) to 87 s (56 atoms, 32 k-points) on 16 vCPUs, summing to 54 min.", "PBEsol+U single point (28 atoms, 24 k-points, spin-polarised): 19 s on 4 vCPUs (AMD EPYC).", "PBEsol+U single point (28 atoms, 72 k-points, spin-polarised): 11 s on 16 vCPUs (AMD EPYC).", "PBEsol+U relaxation (28 atoms, 24 k-points, spin-polarised, 5 steps): 17 s on 16 vCPUs (AMD EPYC).", "PBEsol+U single point with band energies, 3 runs (28 atoms, 72 k-points, spin-polarised): from 28 s (bands at 24 k-points) to 40 s (bands at 44 k-points) on 16 vCPUs (AMD EPYC), summing to 1.7 min.", "PBEsol+U DFPT permittivity and Born charges with their ground state (28 atoms, 54 k-points, further k-points of its own for the field's response, spin-polarised): 2.1 min on 16 vCPUs (AMD EPYC).", "phonopy, phonon spectrum and thermal properties from given force constants (14 atoms): 4 s on 4 vCPUs (AMD EPYC).", "phonopy, phonon density of states from given force constants (14 atoms): 3 s on 4 vCPUs (AMD EPYC).", "phonopy, phonon dispersion from given force constants (14 atoms): 2 s on 4 vCPUs (AMD EPYC).", "Together these used 16 vCPU-hours."]}}